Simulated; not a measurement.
{"formula": "Y2NiCu2", "space_group": "C2/m", "property": "plasma frequency and Fermi velocity", "method": {"name": "r²SCAN", "program": "The DFT code and BoltzTraP2 26.3.1", "known_error": "In our tests on 28 metals, its plasma frequencies missed the measured ones by 13% in the median and were mostly too high, most of all in the magnets Fe and FeSn, at 1.7 and 2.6 times the measured."}, "notes": ["BoltzTraP2 interpolated the bands from 2240 irreducible k-points. The sums over the Fermi surface are at 300 K, without spin–orbit coupling. The plasma frequency is Drude's, unscreened. All electrons are taken to have one mean free path λ, which isn't calculated. Correlations that make electrons heavier are left out."], "structure": {"cell": {"a": 10.053, "b": 3.933, "c": 10.734, "beta": 116.25}, "sites": [["Y", "4i", 0.0347, 0, 0.3496], ["Y", "4i", 0.1996, 0, 0.1205], ["Ni", "4i", 0.2763, 0, 0.6733], ["Cu", "4i", 0.3621, 0, 0.4318], ["Cu", "4i", 0.4873, 0, 0.1128]], "relaxed_in": "r²SCAN", "starting_structure": "a calculated one from the Alexandria database"}, "values": {"plasma_frequency_eV": 3.35, "rms_fermi_velocity_1e5_m_per_s": 3.79, "resistivity_times_mean_free_path_1e-16_ohm_m2": 17.6, "lowest_plasma_frequency_eV": 2.92, "highest_plasma_frequency_eV": 3.88, "resistivity_times_mean_free_path_along_best_axis_1e-16_ohm_m2": 13.7, "resistivity_times_mean_free_path_along_worst_axis_1e-16_ohm_m2": 22.0}, "ground_state": {"method": "r²SCAN", "program": "dft", "energy_above_hull_meV_per_atom": 18, "magnetic_order": "none"}, "notes_on_the_results": {"notes": ["The plasma frequency is 3.88 eV along b, 3.17 at 3° from the normal to the ab plane and 2.92 at 3° from a, with a root mean square of 3.35. On their own k-mesh, these sums have 0.57 states per eV and atom at the Fermi level.", "The resistivity times λ is 13.7 × 10⁻¹⁶ Ω m² along b, 19.3 at 17° from the normal to the ab plane and 22.0 at 17° from a, with a harmonic mean of 17.6."]}, "run_times": {"this_property": ["r²SCAN single point with band energies, 9 runs (10 atoms, 240 k-points): from 10 s (bands at 128 k-points) to 31 s (bands at 320 k-points) on 16 vCPUs, summing to 3.2 min.", "BoltzTraP2, band interpolation and Boltzmann transport, 4 runs (10 atoms, 8 bands): from 4 s (128 irreducible k-points) to 29 s (2,240 irreducible k-points) on 4 vCPUs (AMD EPYC), summing to 45 s.", "Together these used 54 vCPU-minutes."]}}